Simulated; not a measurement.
{"formula": "CaAgSb", "space_group": "P6_3mc", "property": "surface energy and band edges", "of": {"face": "(1 1 -2 0)", "termination": "CaAgSb, with CaAgSb at 2.36 Å beneath it as cut"}, "method": {"name": "r²SCAN+rVV10 on a slab, with HSE06 for the band edges that are marked so", "program": "dft", "known_error": "In our tests on ten faces, ionisation energies were on average 0.4 eV off in HSE06 and 0.8 in r²SCAN, and up to 1.1 and 1.7 too low (MgO), and seven faces' affinities 0.3 and 0.4 eV off on average, and up to 0.9 and 1.2; the surface energy is untested."}, "notes": ["The slab is bare and stoichiometric. A learned potential (PET-OMat) chose its cut and starting positions, from which r²SCAN+rVV10 relaxed it, with its middle held. A reconstruction may have been missed.", "The remaining notes are on the crystal's structure and ground state.", "With spin–orbit coupling a gap in r²SCAN+rVV10 is usually too narrow, so it needn't be nearer the real one than the gap without."], "caution": "The crystal's structure or ground state is in some doubt; see the notes after the results.", "structure": {"cell": {"a": 4.718, "c": 7.642}, "sites": [["Ca", "2a", 0, 0, 0], ["Ag", "2b", "1/3", "2/3", 0.1928], ["Sb", "2b", "1/3", "2/3", 0.7847]], "relaxed_in": "r²SCAN+rVV10", "starting_structure": "a calculated one from the Open Quantum Materials Database", "slab": {"atoms": 48, "thickness_A": 18.9, "surface_cell": {"a": 7.64, "b": 8.17, "gamma": 90.0}}}, "values": {"surface_energy_J_per_m2": 0.95, "ionisation_energy_eV": 3.61, "electron_affinity_eV": 3.25, "ionisation_energy_hse06_eV": 3.64, "electron_affinity_hse06_eV": 3.08, "gap_at_face_eV": 0.36, "tensile_surface_stress_averaged_over_directions_N_per_m": 0.4, "outer_atoms_move_out_from_slab_middle_A": {"Ag": 0.0, "Sb": 0.18, "Ca": -0.23}}, "ground_state": {"method": "r²SCAN+rVV10", "program": "dft", "energy_above_hull_meV_per_atom": 6, "magnetic_order": "none"}, "notes_on_the_results": {"notes": ["The cut breaks 12.8 Ca–Sb (3.18 to 3.49 Å) and 6.4 Ag–Sb (2.81 Å) bonds per nm², besides 12.8 Ca–Ag (3.10 to 3.60 Å) contacts, for the two new faces together.", "The values leave out spin–orbit coupling, which takes the crystal's gap from 0.36 to 0.18 eV, and can move both band edges.", "The remaining notes are on the crystal's structure and ground state.", "The crystal lies 6 meV per atom above another structure of this formula, one built by analogy with a form of CaAgAs, in space group P-62m.", "In r²SCAN+rVV10, a gap as narrow as this crystal's is often half the real one, or less."]}, "run_times": {"this_property": ["The learned potential PET-OMat, first guess at the structure, which DFT may not use (6 atoms): 9 s on 4 vCPUs (AMD EPYC).", "The learned potential PET-OMat, screening and relaxations of candidate slabs, 5 runs (at most 128 atoms): from 44 s (1 face) to 3.4 min (12 faces) on 16 vCPUs, summing to 7.0 min.", "r²SCAN+rVV10 single point, 22 runs: from 15 s (18 atoms, 144 k-points, cell with vacuum) to 9.9 min (84 atoms, 30 k-points, cell with vacuum) on 16 vCPUs, summing to 37 min.", "r²SCAN+rVV10 single point, 15 runs: from 4 s (6 atoms, 180 k-points) to 98 s (6 atoms, 1,512 k-points) on 4 vCPUs (AMD EPYC), summing to 6.7 min.", "r²SCAN+rVV10 relaxation in a fixed cell, 9 runs (cell with vacuum): from 22 s (24 atoms, 15 k-points, 6 steps) to 3.4 min (84 atoms, 16 k-points, 2 steps) on 16 vCPUs, summing to 10 min.", "r²SCAN+rVV10 single point with band energies, 4 runs (cell with vacuum): from 60 s (36 atoms, 24 k-points, bands at 22 k-points) to 6.2 min (84 atoms, 30 k-points, bands at 14 k-points) on 16 vCPUs, summing to 12 min.", "r²SCAN+rVV10 single point with band energies (6 atoms, 144 k-points, bands at 1 k-point): 5 s on 4 vCPUs (AMD EPYC).", "HSE06 single point (6 atoms, 144 k-points): 18 s on 16 vCPUs (AMD EPYC).", "HSE06 single point, 3 runs (cell with vacuum): from 48 s (30 atoms, 6 k-points) to 63 s (24 atoms, 12 k-points) on 16 vCPUs (AMD EPYC), summing to 2.8 min.", "Together these used 19 vCPU-hours.", "These runs were for 9 cuts of its faces together."]}}